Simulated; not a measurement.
{"formula": "La11In9Al4", "space_group": "Cmmm", "property": "plasma frequency and Fermi velocity", "method": {"name": "r²SCAN", "program": "The DFT code and BoltzTraP2 26.3.1", "known_error": "In our tests on 28 metals, its plasma frequencies missed the measured ones by 13% in the median and were mostly too high, most of all in the magnets Fe and FeSn, at 1.7 and 2.6 times the measured."}, "notes": ["BoltzTraP2 interpolated the bands from 903 irreducible k-points. The sums over the Fermi surface are at 300 K, without spin–orbit coupling. The plasma frequency is Drude's, unscreened. All electrons are taken to have one mean free path λ, which isn't calculated. Correlations that make electrons heavier are left out."], "values": {"plasma_frequency_eV": 1.37, "rms_fermi_velocity_1e5_m_per_s": 1.96, "resistivity_times_mean_free_path_1e-16_ohm_m2": 56.5, "lowest_plasma_frequency_eV": 1.28, "highest_plasma_frequency_eV": 1.44, "resistivity_times_mean_free_path_along_best_axis_1e-16_ohm_m2": 53.0, "resistivity_times_mean_free_path_along_worst_axis_1e-16_ohm_m2": 62.0}, "structure": {"cell": {"a": 14.202, "b": 21.373, "c": 4.596}, "sites": [["La", "2a", 0, 0, 0], ["La", "4g", 0.2943, 0, 0], ["La", "4i", 0, 0.1707, 0], ["La", "4i", 0, 0.3681, 0], ["La", "8p", 0.2345, 0.1756, 0], ["In", "2c", 0.5, 0, 0.5], ["In", "8q", 0.1075, 0.2686, 0.5], ["In", "8q", 0.1428, 0.074, 0.5], ["Al", "8q", 0.1522, 0.4005, 0.5]], "relaxed_in": "r²SCAN", "starting_structure": "a calculated one from the Alexandria database"}, "ground_state": {"method": "r²SCAN", "program": "dft", "energy_above_hull_meV_per_atom": 57, "magnetic_order": "none"}, "notes_on_the_results": {"notes": ["The plasma frequency is 1.44 eV along b, 1.37 along a and 1.28 along c, with a root mean square of 1.37. On their own k-mesh, these sums have 0.54 states per eV and atom at the Fermi level.", "The resistivity times λ is 53.0 × 10⁻¹⁶ Ω m² along a, 55.4 along b and 62.0 along c, with a harmonic mean of 56.5."]}, "run_times": {"this_property": ["r²SCAN single point with band energies, 9 runs (24 atoms, 81 k-points): from 28 s (bands at 64 k-points) to 6.9 min (bands at 903 k-points) on 16 vCPUs, summing to 25 min.", "BoltzTraP2, band interpolation and Boltzmann transport, 5 runs (24 atoms): from 3 s (17 bands, 27 irreducible k-points) to 7 s (17 bands, 903 irreducible k-points) on 4 vCPUs (Intel Xeon), summing to 21 s.", "Together these used 6.7 vCPU-hours."]}}